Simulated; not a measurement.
{"formula": "AgCu2InF8", "space_group": "I-4", "property": "phonon spectrum", "method": {"name": "harmonic phonons by finite displacements in r²SCAN", "program": "Our DFT code for the forces and phonopy 4.13 for the interpolation, with our own scripts for the force constants and sums", "known_error": "In our tests of r²SCAN, 11 of 136 crystals with a measured structure had an imaginary mode, and in 7 crystals whose lowest mode was at 20i to 73i cm⁻¹, VASP's lay within 9 cm⁻¹ of it."}, "notes": ["The force constants are from frozen waves at 4 distinct wavevectors, on a superlattice that is at least 10 Å across.", "The LO–TO splitting is from Born charges and ε∞ found by perturbation theory in our DFT code with PBEsol+U, on the crystal as relaxed in PBEsol+U, with a U of 7 eV on Cu, so the longitudinal modes and the highest frequency are less sure than the rest.", "The zone's boundary is listed only where a wave doubles the cell.", "The dispersion's lines are in the reciprocal axes of the conventional cell, and run from Γ up to the wave that doubles the primitive cell. A point with * is interpolated, which is least sure for the lowest branches, and can make a real mode imaginary. At ζ = 0 the longitudinal modes have their shift for that direction.", "A negative frequency is an imaginary one.", "Wavevectors q are in the reciprocal axes of the conventional cell.", "The remaining notes are on the crystal's structure and ground state.", "r²SCAN can choose the wrong magnetic order, or give one to a crystal that really has none."], "caution": "Some of these results are doubtful; see the notes after them.", "structure": {"cell": {"a": 5.406, "c": 10.274}, "sites": [["Ag", "2a", 0, 0, 0], ["Cu", "2b", 0, 0, 0.5], ["Cu", "2c", 0, 0.5, 0.25], ["In", "2d", 0, 0.5, 0.75], ["F", "8g", 0.1277, 0.3004, 0.5689], ["F", "8g", 0.1917, 0.7744, 0.1952]], "relaxed_in": "r²SCAN", "starting_structure": "a calculated one from the Alexandria database"}, "values": {"has_imaginary_modes": true, "most_imaginary_frequency_cm-1": -56, "most_imaginary_at": "q = (1/2, 1/2, 0)", "highest_frequency_cm-1": 541, "optical_frequencies_at_gamma_cm-1": [-41, 77, 77, 84, 95, 109, 109, 109, 156, 156, 164, 173, 173, 187, 218, 238, 238, 261, 264, 264, 290, 309, 309, 330, 331, 389, 404, 404, 419, 453, 478, 478, 529], "frequencies_at_zone_boundary_cm-1": {"q = (1/2, 1/2, 0)": [-56, 35, 36, 69, 77, 77, 82, 96, 106, 110, 124, 149, 160, 170, 171, 181, 201, 210, 216, 230, 266, 276, 278, 285, 304, 315, 331, 331, 380, 404, 433, 442, 479, 483, 496, 512], "q = (1/2, 0, 1/2)": [-37, 50, 56, 66, 76, 79, 96, 108, 120, 124, 128, 145, 156, 167, 173, 187, 196, 215, 216, 234, 244, 253, 276, 296, 302, 314, 321, 330, 384, 412, 427, 434, 456, 471, 510, 539], "q = (0, 0, 1)": [12, 12, 59, 59, 66, 78, 78, 82, 96, 116, 118, 143, 143, 167, 167, 201, 207, 233, 233, 239, 254, 254, 291, 301, 318, 324, 338, 338, 402, 403, 404, 404, 470, 477, 477, 528]}, "dispersion_cm-1": {"(ζ, 0, 0)": {"ζ = 0": [-41, 0, 0, 0, 77, 80, 84, 95, 109, 109, 111, 156, 163, 164, 173, 186, 187, 218, 238, 241, 261, 264, 265, 290, 309, 310, 330, 331, 389, 404, 419, 440, 453, 478, 522, 529], "ζ = 1/3*": [-47, 36, 50, 57, 78, 85, 95, 100, 108, 119, 125, 151, 157, 165, 172, 187, 192, 213, 226, 239, 244, 263, 280, 285, 300, 306, 325, 333, 388, 408, 424, 434, 461, 469, 514, 540], "ζ = 1/2*": [-44, 45, 51, 61, 73, 81, 97, 105, 117, 124, 132, 144, 159, 167, 178, 186, 195, 209, 219, 233, 239, 266, 284, 289, 300, 305, 321, 334, 384, 412, 425, 435, 456, 472, 510, 540], "ζ = 1": [12, 12, 59, 59, 66, 78, 78, 82, 96, 116, 118, 143, 143, 167, 167, 201, 207, 233, 233, 239, 254, 254, 291, 301, 318, 324, 338, 338, 402, 403, 404, 404, 470, 477, 477, 528]}, "(ζ, ζ, 0)": {"ζ = 0": [-41, 0, 0, 0, 77, 80, 84, 95, 109, 109, 111, 156, 163, 164, 173, 186, 187, 218, 238, 241, 261, 264, 265, 290, 309, 310, 330, 331, 389, 404, 419, 440, 453, 478, 522, 529], "ζ = 1/4*": [-50, 39, 45, 53, 73, 85, 97, 101, 107, 118, 125, 149, 153, 167, 171, 187, 197, 204, 231, 242, 246, 262, 281, 287, 296, 312, 328, 333, 386, 410, 423, 441, 455, 481, 508, 533], "ζ = 5/12*": [-56, 32, 45, 70, 75, 76, 84, 102, 107, 112, 124, 150, 159, 167, 169, 185, 199, 206, 220, 232, 263, 273, 278, 287, 302, 314, 328, 333, 381, 406, 430, 443, 472, 483, 498, 518], "ζ = 1/2": [-56, 35, 36, 69, 77, 77, 82, 96, 106, 110, 124, 149, 160, 170, 171, 181, 201, 210, 216, 230, 266, 276, 278, 285, 304, 315, 331, 331, 380, 404, 433, 442, 479, 483, 496, 512]}, "(0, 0, ζ)": {"ζ = 0": [0, 0, 0, 62, 77, 77, 95, 95, 109, 109, 136, 156, 156, 164, 173, 173, 211, 238, 238, 251, 261, 264, 264, 309, 309, 319, 330, 331, 396, 404, 404, 425, 453, 478, 478, 529], "ζ = 1/2*": [29, 29, 58, 62, 62, 66, 93, 96, 96, 99, 135, 155, 155, 167, 167, 183, 207, 233, 233, 243, 257, 257, 275, 318, 319, 327, 327, 328, 397, 404, 404, 414, 463, 478, 478, 529], "ζ = 1": [12, 12, 59, 59, 66, 78, 78, 82, 96, 116, 118, 143, 143, 167, 167, 201, 207, 233, 233, 239, 254, 254, 291, 301, 318, 324, 338, 338, 402, 403, 404, 404, 470, 477, 477, 528]}}, "density_of_states": {"bin_width_cm-1": 40, "percent_of_modes": [3, 10, 12, 9, 11, 8, 8, 9, 6, 3, 7, 6, 3, 3], "percent_imaginary": 2.2}, "mean_frequency_cm-1": null, "zero_point_energy_meV_per_atom": null, "vibrational_entropy_J_per_K_mol_atoms": null, "isochoric_heat_capacity_J_per_K_mol_atoms": null}, "ground_state": {"method": "r²SCAN", "program": "our DFT code", "energy_above_hull_meV_per_atom": 87, "magnetic_order": "ferromagnetic", "kind_of_order_is_decided_in_this_method": false}, "notes_on_the_results": {"notes": ["There are imaginary modes at 3 of the 4 wavevectors that were calculated. The lowest calculated mode is 56i cm⁻¹ at q = (1/2, 1/2, 0). It has 60% of its kinetic energy on F and 34% on Cu. F moves furthest. So the crystal would distort at 0 K, unless zero-point motion prevents it. Heat can make such a structure stable, which harmonic phonons can't show.", "The optical frequencies at Γ are without the shift of the longitudinal modes, which takes none above the highest.", "The sums over the modes don't count as values, since they need every mode to be real. With every imaginary mode, which is 2.2% of all, taken as a real one of the same size, the sums over the zone give a mean frequency of 238 cm⁻¹, a zero-point energy of 44.2 meV per atom, and at 298 K an entropy of 29.1 and a heat capacity of 21.8 J/(K·mol of atoms). The lowest gap in the spectrum runs from 339 to 380 cm⁻¹.", "The forces are those of its calculated ferromagnetic order at 0 K.", "The remaining notes are on the crystal's structure and ground state.", "The magnetic order is undecided, since the lowest states are too close to rank with confidence.", "Without a U, the gap in r²SCAN of a compound with moments on an open d shell can be several times too narrow."]}, "run_times": {"this_property": ["Our DFT code, r²SCAN single point, 85 runs (spin-polarised): from 50 s (12 atoms, 8×8×8 k-mesh) to 4.7 min (24 atoms, 256 k-points) on 16 vCPUs, summing to 3.6 h.", "Our DFT code, PBEsol+U single point, 6 runs (12 atoms, spin-polarised): from 12 s (75 k-points) to 43 s (245 k-points) on 4 vCPUs (Intel Xeon), summing to 2.0 min.", "Our DFT code, PBEsol+U search for the lowest filling of the orbitals, 2 runs (12 atoms, 16 k-points, spin-polarised, light settings): 10 to 50 s each on 4 vCPUs (Intel Xeon).", "Our DFT code, PBEsol+U relaxation (12 atoms, 128 k-points, spin-polarised, 6 steps): 17 s on 16 vCPUs (Intel Xeon).", "Our DFT code, PBEsol+U single point with band energies (12 atoms, 245 k-points, bands at 129 k-points, spin-polarised): 18 s on 16 vCPUs (Intel Xeon).", "Our DFT code, PBEsol+U single point with band energies (12 atoms, 245 k-points, bands at 42 k-points, spin-polarised): 32 s on 4 vCPUs (Intel Xeon).", "Our DFT code, PBEsol+U DFPT permittivity and Born charges with their ground state (12 atoms, 245 k-points, further k-points of its own for the field's response, spin-polarised): 91 s on 16 vCPUs (Intel Xeon).", "phonopy, phonon spectrum and thermal properties from given force constants (12 atoms): 6 s on 4 vCPUs (AMD EPYC).", "phonopy, phonon density of states from given force constants (12 atoms): 4 s on 4 vCPUs (AMD EPYC).", "phonopy, phonon dispersion from given force constants (12 atoms): 1 s on 4 vCPUs (AMD EPYC).", "Together these used 59 vCPU-hours."]}}